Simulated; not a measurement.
{"formula": "ZrTaMo", "space_group": "Imma", "property": "orbital make-up of the electronic states", "method": {"name": "r²SCAN, with Löwdin's projections of the states", "program": "our DFT code", "known_error": "In our tests on 61 crystals, our DFT code and VASP agreed within 0.05 eV on a centre and 1 point on a share nine times in ten, but another choice of orbitals often changes a share by 10 to 60% of itself, and typically moves a centre by 0.1 eV, or by 0.3 for an early metal's d and 0.7 for a metal's p."}, "notes": ["Our DFT code projects the states on free atoms' orbitals, made orthogonal by Löwdin's method, and our own script averages over energy, so counts and shares are approximate.", "A shell's centre is the mean energy of the middle 80% of its filled states, over all its element's atoms, and its marks are the means around their 10% and 90% points. Its count includes its share of the bonds, so a formally empty shell has one too.", "Energies are from the Fermi level, and states are counted down to −17 eV. A shell may have gaps between its marks, so its centre is a mean and needn't be a level. Weight in a distant band can pull a mark far out, and the centre too.", "Densities of states are of both spins, and are converged to about 5%, except beside narrow peaks and in dips. Those at the Fermi level are averaged over about 0.1 eV, so beside a steep edge they take in its tail.", "The rest of the states lies in shells that aren't named, such as most elements' outer s, or in no orbital, as between the atoms. Most metals' empty p shells aren't projected on, so their neighbours' counts and shares take in part of that weight.", "These states are calculated without spin–orbit coupling, which would split Ta 5d."], "values": {"filled_shells": {"Zr 4d": {"electrons_per_atom": 2.9, "centre_eV": -1.25, "lower_mark_eV": -3.3, "upper_mark_eV": -0.2}, "Ta 5d": {"electrons_per_atom": 4.0, "centre_eV": -1.66, "lower_mark_eV": -3.4, "upper_mark_eV": -0.3}, "Mo 4d": {"electrons_per_atom": 5.4, "centre_eV": -1.82, "lower_mark_eV": -3.5, "upper_mark_eV": -0.5}}, "states_at_the_fermi_level_per_eV_per_atom": 0.99, "mean_states_per_eV_per_atom_in_ranges_from_the_fermi_level": {"−1.5 to 0 eV": 1.51, "−0.3 to 0 eV": 1.37, "0 to 0.3 eV": 0.65, "0 to 1.5 eV": 0.54}, "shares_at_the_fermi_level_percent": {"Ta 5d": 35, "Zr 4d": 30, "Mo 4d": 17, "the rest": 17}, "states_at_the_fermi_level_per_eV_per_atom_of_its_element": {"Zr 4d": 0.91, "Ta 5d": 1.05, "Mo 4d": 0.51}}, "structure": {"cell": {"a": 5.313, "b": 5.644, "c": 7.679}, "sites": [["Zr", "4e", 0, 0.25, 0.6237], ["Ta", "4a", 0, 0, 0], ["Mo", "4c", 0.25, 0.25, 0.25]], "relaxed_in": "r²SCAN", "starting_structure": "a calculated one from the Alexandria database"}, "ground_state": {"method": "r²SCAN", "program": "our DFT code", "energy_above_hull_meV_per_atom": 30, "magnetic_order": "none"}, "notes_on_the_results": {"notes": ["Within 1.5 eV of the Fermi level the density of states, per eV and atom and averaged over about 0.1 eV, is highest (1.80) at the lower end of that range. Within 1.5 eV of the Fermi level it is lowest (0.39) at +0.65 eV."]}, "run_times": {"this_property": ["Our DFT code, r²SCAN single point with density of states (6 atoms, 8×8×8 k-mesh, 15×15×15 k-mesh for the density of states): 18 s on 16 vCPUs (AMD EPYC)."]}}